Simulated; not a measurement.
{"material": "amorphous SiO₂/largely crystalline HfO₂ with an oxide layer of 75% Ag and 25% Ti", "family": "dipole layers between amorphous silica and largely crystalline hafnia", "design": {"dopant": "Ag", "codopant": "Ti", "share": 25}, "added_cations_1e14_per_cm2": {"Ag": 5.44, "Ti": 1.81}, "method": "Learned potentials made this structure. NEP89 quenched the two films, and PET-MAD relaxed them, and then, with every mass set to 25 u, melted the middle of the stack at 5000 K, held it at 3200 K for 4.5 ps, cooled it to 1400 K in 9 ps and then to 100 K, and relaxed it. r²SCAN at 500 eV (PAW, Γ point, dipole correction) then relaxed it for up to 12 steps, towards 0.12 eV/Å. Atoms tagged 0 stayed where the potentials put them, and those tagged 2 moved as one body. The undoped stacks' and crystalline oxides' values were calculated beforehand in the DFT code, with the same PAW files. A threshold shift is the vacuum step of a blank, which is the same stack with a layer of HfO₂, less this stack's.", "check_against_measurements": "This method missed its check: for six elements, differences between mean shifts were 0.32 V off, where 0.25 was allowed and predicting no change gives 0.44. That supports a large change's direction, and not its size. The other quantities are unchecked. No measured shift was compared for Ag. Measured with Ti alone, in other stacks: about +0.25 V for 1 nm of its oxide (Maeng et al., Applied Physics Letters 96, 082905, 2010).", "limits": "There is no silicon channel, gate metal or fixed charge, and the layer was put at the interface by hand. The potentials have no explicit long-range electrostatics. PET-MAD's energies favour large dipoles more than r²SCAN's do, so it probably exaggerates differences between layers. The slab's free faces can set its gap. The melt's height is fixed by an assumed volume for each oxide, which the added thickness mostly repeats.", "note": "This is one small glass. Its step scatters from glass to glass by 0.6 to 1.2 V, depending on the layer, so only the mean of many is a prediction. A state's shares are as the DFT code divides it among the atoms, and another division would give other shares.", "zero_of_the_shifts": "The blank only adds HfO₂ to HfO₂, which should shift nothing, yet its vacuum step lies 0.26 ± 0.05 V from that of the stack with no layer, for an unknown cause. So the zero of these shifts is unsure by about that much, and those from the blank were mostly more negative than the measured ones.", "threshold_shift_of_all_cells_V": {"mean": -0.882, "standard_error": 0.079, "cells": 122, "mean_from_the_stack_with_no_layer": -0.603}, "r2SCAN": {"vacuum_step_hafnia_less_silica_eV": -0.413, "slab_gap_eV": 2.298, "highest_filled_state_shares": {"Si": 0.01, "O": 0.41, "Hf": 0.02, "Ag": 0.56, "Ti": 0.0}, "lowest_empty_state_shares": {"Si": 0.06, "O": 0.42, "Hf": 0.02, "Ag": 0.49, "Ti": 0.02}, "threshold_shift_V": -1.452, "largest_force_left_eV_per_angstrom": 0.555, "dopants": {"Ag": {"effective_coordination_number": 3.18, "oxygen_bond_angstrom": 2.357, "share_of_its_oxygens_on_Si": 0.71, "share_of_its_oxygens_on_Hf": 0.47}, "Ti": {"effective_coordination_number": 4.0, "oxygen_bond_angstrom": 1.849, "share_of_its_oxygens_on_Si": 0.5, "share_of_its_oxygens_on_Hf": 0.7}}, "Si_O_Si_bridges": 43, "oxygens_on_one_Si": 10, "O_O_bonds": 0}, "structure_from_the_learned_potentials": {"cell_angstrom": [10.5, 10.5, 28.0], "elements": "Si O O O O Si O Si O O O O O O O O Si O O O O Si Si O Si Si Si Si O O O O O O O O O Si O O O Si Si O O O Si O Si Si Si Si O O Si O O O O O O O Si Si O O Si Si O Si O O O O O O O Hf O O O O O O Hf Hf Hf Hf Hf Hf Hf O O Hf Hf Hf Hf Hf Hf Hf Hf Hf Hf O O O O O Hf O O O Hf O O Hf O O O O O O O O O O O O O Hf O O Hf O O O O O Hf O O O O O Ag Ti O O Ag Ag Ag Ti O O O O Ag Ag O", "tags": "000001100110010111111111100010001000000110111110011101001001010011111110221112121112121112222121111112212212211121221112221222122211222211122112111111111111111", "positions_angstrom": [[9.438, 1.567, 7.254], [3.667, 6.087, 7.413], [10.252, 8.343, 5.634], [7.912, 2.169, 7.407], [0.241, 3.894, 8.535], [1.007, 7.106, 11.291], [6.453, 2.546, 14.903], [0.986, 3.529, 7.162], [6.335, 0.138, 7.168], [7.018, 5.57, 11.344], [5.156, 9.643, 13.399], [3.45, 8.221, 8.937], [4.907, 9.695, 5.277], [1.125, 1.82, 10.868], [9.073, 8.654, 8.133], [2.369, 3.882, 11.823], [0.626, 6.585, 14.425], [6.125, 0.291, 11.191], [1.013, 5.76, 10.351], [7.84, 9.412, 12.566], [2.408, 7.816, 11.56], [6.483, 6.918, 10.579], [7.873, 2.612, 14.175], [1.95, 2.809, 15.488], [10.265, 5.019, 9.608], [6.342, 1.71, 7.524], [2.511, 9.424, 8.347], [1.383, 8.343, 5.837], [0.406, 6.712, 12.778], [2.467, 2.821, 7.284], [5.47, 8.047, 7.217], [5.261, 2.635, 6.708], [7.215, 2.842, 10.96], [9.355, 0.16, 6.473], [1.267, 4.969, 6.488], [10.402, 2.577, 6.398], [9.43, 6.233, 8.874], [3.481, 10.419, 5.688], [10.253, 1.352, 8.648], [1.616, 10.196, 9.504], [5.445, 6.54, 9.392], [2.72, 5.62, 6.167], [3.798, 3.192, 12.3], [9.299, 4.378, 10.764], [5.875, 1.771, 9.045], [5.807, 8.0, 11.599], [1.509, 2.546, 12.253], [7.583, 8.795, 5.888], [6.082, 9.27, 6.353], [6.007, 1.822, 10.627], [6.209, 9.497, 12.201], [9.21, 7.718, 9.413], [2.229, 6.995, 5.403], [9.69, 0.19, 11.055], [9.071, 9.065, 6.544], [2.196, 9.582, 5.118], [0.335, 2.73, 13.287], [1.453, 8.596, 7.443], [3.56, 4.339, 5.5], [7.76, 7.773, 10.106], [3.37, 10.364, 7.329], [10.352, 8.04, 10.536], [4.518, 7.212, 8.226], [3.714, 2.834, 6.187], [8.198, 1.374, 13.128], [8.049, 3.951, 13.176], [9.038, 0.102, 12.592], [7.895, 4.17, 11.575], [2.918, 1.824, 12.87], [0.368, 0.702, 10.004], [4.652, 2.508, 11.129], [3.457, 1.497, 5.257], [0.32, 9.883, 20.855], [3.824, 2.109, 21.064], [9.078, 6.031, 19.013], [9.067, 2.592, 15.336], [5.577, 0.759, 18.958], [7.323, 0.636, 22.444], [5.58, 3.453, 19.222], [7.319, 9.882, 20.857], [0.357, 1.198, 17.168], [3.968, 3.567, 17.235], [2.079, 3.516, 19.128], [5.571, 7.043, 22.875], [7.354, 4.896, 18.783], [3.822, 0.635, 22.443], [9.03, 2.286, 17.56], [7.345, 10.164, 18.729], [2.316, 7.439, 17.213], [2.071, 8.474, 21.34], [9.072, 3.227, 21.36], [9.07, 4.601, 22.829], [2.073, 1.786, 22.879], [8.958, 7.508, 17.574], [5.572, 8.473, 21.34], [0.311, 10.225, 18.706], [2.171, 2.258, 17.472], [5.675, 2.241, 17.533], [5.638, 7.474, 17.668], [3.883, 4.896, 18.751], [3.824, 10.141, 18.661], [7.321, 5.893, 22.454], [3.821, 5.894, 22.454], [5.552, 8.742, 19.248], [9.071, 7.042, 22.875], [5.57, 9.848, 22.807], [7.221, 8.775, 17.264], [2.069, 4.601, 22.828], [5.572, 3.225, 21.36], [4.022, 6.262, 17.086], [5.599, 6.02, 19.096], [9.094, 0.801, 19.034], [0.321, 5.892, 22.453], [2.098, 6.796, 15.054], [3.819, 4.633, 20.874], [0.322, 0.636, 22.443], [7.367, 1.058, 17.212], [4.606, 4.3, 13.103], [1.744, 9.217, 15.856], [0.32, 4.634, 20.873], [5.571, 4.601, 22.828], [7.322, 4.635, 20.874], [1.977, 8.745, 18.889], [0.322, 2.112, 21.064], [9.074, 9.846, 22.808], [2.07, 7.042, 22.873], [2.104, 0.766, 18.945], [3.822, 7.357, 21.058], [0.32, 7.356, 21.056], [9.072, 8.472, 21.34], [7.324, 3.546, 17.34], [9.097, 3.508, 19.222], [2.073, 3.225, 21.36], [9.072, 1.785, 22.882], [7.321, 7.356, 21.057], [7.323, 2.111, 21.065], [9.859, 9.36, 17.013], [3.88, 1.077, 17.112], [0.364, 5.035, 18.724], [5.574, 1.786, 22.882], [2.072, 9.848, 22.808], [0.178, 3.754, 17.161], [9.059, 8.707, 19.23], [3.817, 9.882, 20.855], [8.579, 7.211, 12.932], [0.111, 9.469, 15.361], [7.318, 6.3, 17.197], [2.187, 6.033, 18.806], [4.223, 4.25, 15.199], [3.601, 8.466, 14.446], [3.698, 6.268, 12.525], [0.328, 3.382, 15.094], [4.037, 8.758, 17.165], [0.069, 5.124, 14.751], [10.024, 7.716, 14.944], [10.181, 10.217, 13.668], [2.889, 9.96, 12.095], [5.036, 0.951, 14.64], [0.336, 6.699, 17.321]]}, "structure_after_r2SCAN": {"cell_angstrom": [10.5, 10.5, 28.0], "elements": "Si O O O O Si O Si O O O O O O O O Si O O O O Si Si O Si Si Si Si O O O O O O O O O Si O O O Si Si O O O Si O Si Si Si Si O O Si O O O O O O O Si Si O O Si Si O Si O O O O O O O Hf O O O O O O Hf Hf Hf Hf Hf Hf Hf O O Hf Hf Hf Hf Hf Hf Hf Hf Hf Hf O O O O O Hf O O O Hf O O Hf O O O O O O O O O O O O O Hf O O Hf O O O O O Hf O O O O O Ag Ti O O Ag Ag Ag Ti O O O O Ag Ag O", "tags": "000001100110010111111111100010001000000110111110011101001001010011111110221112121112121112222121111112212212211121221112221222122211222211122112111111111111111", "positions_angstrom": [[9.438, 1.567, 7.254], [3.667, 6.087, 7.413], [10.252, 8.343, 5.634], [7.912, 2.169, 7.407], [0.241, 3.894, 8.535], [1.018, 7.172, 11.246], [6.526, 2.387, 14.892], [0.986, 3.529, 7.162], [6.335, 0.138, 7.168], [7.009, 5.487, 11.242], [5.373, 9.774, 13.29], [3.45, 8.221, 8.937], [4.907, 9.695, 5.277], [1.178, 1.872, 10.741], [9.073, 8.654, 8.133], [2.642, 3.843, 11.582], [0.636, 6.789, 14.347], [6.448, 0.163, 11.012], [1.032, 5.784, 10.356], [8.017, 9.324, 12.551], [2.444, 7.844, 11.495], [6.522, 6.881, 10.56], [7.916, 2.557, 14.087], [2.145, 3.104, 15.109], [10.29, 5.041, 9.604], [6.342, 1.71, 7.524], [2.511, 9.424, 8.347], [1.383, 8.343, 5.837], [0.363, 6.886, 12.718], [2.467, 2.821, 7.284], [5.47, 8.047, 7.217], [5.261, 2.635, 6.708], [7.376, 2.774, 10.746], [9.355, 0.16, 6.473], [1.267, 4.969, 6.488], [10.402, 2.577, 6.398], [9.43, 6.233, 8.874], [3.481, 10.419, 5.688], [10.253, 1.352, 8.648], [1.646, 10.206, 9.491], [5.445, 6.55, 9.388], [2.72, 5.62, 6.167], [3.947, 3.098, 12.275], [9.352, 4.398, 10.766], [5.769, 1.761, 9.014], [5.911, 7.944, 11.639], [1.611, 2.652, 12.062], [7.583, 8.795, 5.888], [6.082, 9.27, 6.353], [6.179, 1.7, 10.566], [6.406, 9.464, 12.129], [9.225, 7.721, 9.404], [2.229, 6.995, 5.403], [9.73, 0.2, 10.987], [9.071, 9.065, 6.544], [2.196, 9.582, 5.118], [0.41, 3.041, 13.003], [1.453, 8.596, 7.443], [3.56, 4.339, 5.5], [7.78, 7.753, 10.088], [3.37, 10.364, 7.329], [10.408, 8.097, 10.441], [4.518, 7.212, 8.226], [3.714, 2.834, 6.187], [8.239, 1.315, 13.049], [7.959, 3.882, 13.076], [9.136, 0.072, 12.526], [7.914, 4.119, 11.478], [2.895, 1.822, 12.788], [0.404, 0.708, 9.968], [4.881, 2.218, 11.339], [3.457, 1.497, 5.257], [0.609, 9.958, 20.489], [4.114, 2.184, 20.697], [9.338, 6.096, 18.608], [9.239, 2.651, 15.083], [5.849, 0.818, 18.49], [7.612, 0.712, 22.077], [5.874, 3.531, 18.824], [7.608, 9.957, 20.49], [0.642, 1.171, 16.572], [4.24, 3.607, 16.852], [2.381, 3.59, 18.757], [5.86, 7.118, 22.508], [7.626, 4.972, 18.421], [4.112, 0.71, 22.076], [9.319, 2.348, 17.256], [7.659, 10.207, 18.368], [2.565, 7.507, 16.936], [2.36, 8.549, 20.973], [9.361, 3.302, 20.993], [9.359, 4.676, 22.462], [2.362, 1.862, 22.513], [9.235, 7.568, 17.149], [5.861, 8.548, 20.973], [0.622, 10.299, 18.416], [2.472, 2.402, 17.046], [5.995, 2.312, 17.036], [5.928, 7.56, 17.31], [4.188, 4.911, 18.396], [4.11, 10.242, 18.284], [7.61, 5.968, 22.087], [4.11, 5.969, 22.087], [5.857, 8.825, 18.879], [9.36, 7.117, 22.508], [5.859, 9.923, 22.44], [7.493, 8.842, 16.879], [2.358, 4.676, 22.462], [5.862, 3.3, 20.994], [4.294, 6.316, 16.694], [5.869, 6.103, 18.72], [9.452, 0.89, 18.711], [0.61, 5.968, 22.086], [2.185, 6.918, 14.82], [4.108, 4.708, 20.508], [0.611, 0.712, 22.076], [7.728, 1.098, 16.895], [4.761, 4.216, 13.033], [2.0, 9.334, 15.642], [0.609, 4.71, 20.506], [5.86, 4.676, 22.461], [7.611, 4.71, 20.507], [2.264, 8.829, 18.596], [0.611, 2.187, 20.697], [9.363, 9.921, 22.441], [2.359, 7.118, 22.506], [2.363, 0.886, 18.508], [4.111, 7.432, 20.691], [0.61, 7.431, 20.689], [9.361, 8.547, 20.973], [7.649, 3.609, 16.994], [9.376, 3.6, 18.889], [2.362, 3.3, 20.993], [9.362, 1.86, 22.515], [7.61, 7.431, 20.69], [7.612, 2.186, 20.698], [10.09, 9.465, 16.835], [4.107, 1.129, 16.676], [0.643, 5.111, 18.406], [5.863, 1.861, 22.515], [2.362, 9.923, 22.441], [0.458, 3.755, 16.886], [9.289, 8.743, 18.89], [4.106, 9.957, 20.488], [8.431, 7.074, 13.279], [0.413, 9.923, 15.296], [7.573, 6.358, 16.793], [2.509, 6.096, 18.479], [4.415, 5.05, 14.916], [3.84, 8.532, 14.262], [3.726, 6.249, 12.429], [0.457, 3.578, 14.825], [4.304, 8.816, 16.834], [0.031, 5.327, 14.674], [10.098, 7.932, 14.939], [10.394, 10.322, 13.5], [2.823, 9.976, 12.074], [4.624, 0.98, 14.496], [0.638, 6.76, 17.057]]}, "run_times": ["melt and quench of 2 cells with the learned potential PET-MAD, 64 runs (159 atoms): 2,038 to 5,096 s each on 4 vCPUs (AMD EPYC, Intel Xeon).", "r²SCAN relaxation, 122 runs (159 atoms): 91 to 1,051 s each on 16 vCPUs (AMD EPYC, Intel Xeon).", "HSE06 single point, 4 runs (159 atoms): 439 to 852 s each on 16 vCPUs (AMD EPYC, Intel Xeon)."]}